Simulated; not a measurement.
{"film": "amorphous In–Zn oxide (In:Zn = 1:2)", "defect": "one H in an oxygen vacancy", "method": "Plane-wave PAW DFT in VASP 6.6.1, with the potentials In_d, Ga_d_GW, Zn, O and H, at 450 eV, in a periodic amorphous cell of about 72 metal atoms, made self-consistent at the one k-point (¼, ¼, ¼). Each run begins with a rough one in PBEsol, which in a charged cell gives a BRMIX warning, as it starts from neutral atoms. Every run is a single point at a structure that r²SCAN relaxed in our DFT code, in a cell that a learned potential had quenched. A defect's structure is a minimum from a search about one site. It needn't be the lowest there, nor its charge the stable one. The cell has one defect for about 100 O, and a uniform background cancels any charge. Its O are matched to the perfect film's by the least movement, which also names any vacant site, and a distance from the defect is from the nearest of that site and its H. r²SCAN and LAK are meta-GGAs, and HSE06 is a screened hybrid. A shift is a core electron's binding energy, as XPS sees it, less its element's mean in the perfect cell. An initial-state shift has no hole, and is that of the depth of r²SCAN's 1s level, for the metals too. A shift with the hole comes from the cost in total energy of taking an electron from one atom's O 1s, In 3d, Ga 2p or Zn 2p shell and out of the cell, while the valence electrons relax, without spin, and the atoms and the other core electrons are held. That cost less the 1s level's depth is set against its mean over eight O, or two atoms of that metal, drawn at random from the perfect cell, and the difference is added to the initial-state shift. A defect's cell is aligned with the perfect one on the levels of the half of the atoms that lie furthest from the defect. The atoms described are any hydroxyl's O, the nearest metal to any H on metal and, where electrons are trapped, the nearby metal or pair of metals whose spheres gain most s electrons in r²SCAN. Beside an H, those must also match the metals that hold the electrons in our DFT code. If that leaves no O or no metal, the most changed one is added, which is that within 4 Å whose 1s level the defect moves most, up or down. In, Ga and Zn count as bonded to O within 2.65, 2.35 and 2.5 Å, and to H within 2.45, 2.2 and 2.25, and H to O within 1.3.", "film's_making": "The film is modelled by 7 cubic, periodic and stoichiometric cells of 156 atoms, with no surface and no hydrogen of their own. A learned potential cooled each from a melt, at 10 K/ps from 1,900 to 700 K, at no pressure. 1 more of this film's cells was dropped for beginning to crystallise. r²SCAN relaxed the cells to zero pressure, though a cube keeps a shear stress of about 1 GPa, and aged them: it put a vacancy (neutral, and +2) or a proton at each O, or a hydride beside each metal atom, relaxed, undid that and relaxed again, and kept any form that was over 0.04 eV lower with no O–O or metal–metal bond. A wider search can still find lower ones. A sputtered or ALD film isn't made so, and its structure may differ.", "known_errors": "An initial-state shift can have the wrong sign beside a defect: in our first 450 or so defects, r²SCAN's hole added 0.4 to 1.0 eV at a hydroxyl, and took 0.3 to 1.0 eV from a metal with trapped electrons, 0.2 ± 0.1 from a hydride's metal and 0.1 ± 0.2 from an O beside a vacancy. Beside a charged defect that was alone, with no free carriers, the shifts would be roughly 0.2 eV higher for each positive charge and lower for each negative one, which can be 100% of them, and that isn't added. The few drawn atoms leave the zero of the shifts with a hole unsure by about 0.04 eV, or 8% of a shift of 0.5 eV. In five defects' cells, a cutoff of 600 eV or four k-points moved r²SCAN's shifts by at most 0.01 eV, or 2% of their mean size. Between gases, such shifts were within about 5% of those of PySCF with all electrons, though each metal had only two or three gases. No larger cell was tried, and no second code has repeated a film.", "lab_check": "Against hydroxyls' measured O 1s shifts in eight crystalline hydroxides and oxyhydroxides, r²SCAN's were 14% (0.16 eV) off on average, mostly too small, which passes our bar of 25%. LAK's and HSE06's were 12% off. In amorphous InGaZnO₄, ZnGa₂O₄ and ZnAl₂O₄, seven separations of O 1s from a metal's line, less the same in that metal's own oxide, were 92% (0.23 eV) off in r²SCAN, which misses that bar, though the sources themselves scatter by 0.1 to 0.3 eV. The shifts of metal–metal bonds in GaSe and InSe had the right sign and were 33% too small, but are too few for a test. No shift at a vacancy or a hydride was checked.", "series": "XPS shifts: single H atoms in oxygen vacancies in amorphous In–Zn oxide (In:Zn = 1:2)", "cell": {"name": "cell 3, site 97", "atoms_with_no_defect": "In24 Zn48 O84", "side_Å": 12.44, "film's_density_g/cm³": 6.17}, "charge": "−1", "hydrogen_is": "H on metal", "metals_about_the_vacant_site_in_the_perfect_film": "In2Zn2", "atoms_within_4_Å_of_the_defect_or_described_below,_by_their_numbers_in_this_cell,_xyz_in_Å": "the vacant site: 1.57 1.70 -0.78; H 155: 0.00 0.00 0.00; Zn 59: 0.94 0.76 1.06; In 21: 1.01 3.33 -1.37; Zn 31: 0.27 -1.77 -0.55; In 12: 3.96 1.36 -0.73; Zn 28: 0.24 0.93 -2.66; O 139: 2.88 0.33 0.88; O 128: 1.00 -0.80 -2.18; O 127: -0.99 -2.14 0.92; O 118: -0.85 2.39 -2.11; O 89: -2.55 1.23 0.62; O 108: 1.06 -0.17 2.84; In 0: -2.81 -0.83 1.02; O 103: 1.37 4.62 0.33; Zn 51: -0.16 -1.64 2.68; O 115: 0.13 2.36 2.09; O 78: 2.97 4.19 -2.43; O 73: 3.80 -0.57 -1.66; O 121: 4.42 3.28 0.22; O 148: 4.39 1.96 -2.70; Zn 37: -2.50 2.07 -1.14; O 90: 1.95 -2.84 -0.29; Zn 42: 2.98 2.63 -3.80; O 119: 1.27 1.81 -4.26; Zn 55: 3.21 -1.42 0.03; O 132: -0.96 -2.89 -1.85; O 153: -2.10 -1.11 3.01; In 9: -2.02 2.53 2.12; Zn 24: 0.91 4.21 2.19; In 11: 3.41 5.16 -0.27; In 5: 2.73 -1.05 -3.38; O 93: 0.11 5.02 -2.46", "about_this_form": ["In r²SCAN this form's highest filled level lies over the conduction edge or within 0.3 eV of it, so in a larger cell the band may take its electrons.", "The perfect film here is a lower form of the cell, to which the search for this defect led, though the drawn atoms are the first form's.", "Its H is bonded as at charge +1, and metals nearby trap the two further electrons. Except in Ga-rich films with no In, such forms nearly always lie over their site's form at +1 in HSE06, even with the Fermi level at the conduction edge."], "atoms": [{"line": "O 1s of atom 127", "is": "the most changed O within 4 Å", "neighbours_(and_how_many_O_each_metal_has)": "Zn at 1.97 Å (4 O), Zn at 2.01 Å (4 O), In at 2.09 Å (5 O), In at 2.24 Å (5 O)", "from_the_defect_Å": 2.53, "in_the_perfect_film": "Zn at 1.92 Å (4 O), Zn at 2.03 Å (4 O), In at 2.15 Å (5 O), In at 2.26 Å (5 O)", "moved_from_there_Å": 0.16, "initial-state_shift_in_r²SCAN_eV": 0.36, "of_which_the_change_from_the_perfect_film_eV": -0.3, "shift_with_the_hole_eV": {"r²SCAN": 0.29, "LAK": 0.28, "HSE06": 0.32}}, {"line": "Zn 2p of atom 59", "is": "the nearest metal to an H on metal", "neighbours": "O at 2.00, 2.02 and 2.06 Å; H at 1.61 Å; nearest metal Zn at 3.07 Å", "from_the_defect_Å": 1.61, "in_the_perfect_film": "O at 1.96, 2.00, 2.04 and 2.05 Å; nearest metal In at 3.12 Å", "moved_from_there_Å": 0.42, "initial-state_shift_in_r²SCAN_eV": 0.54, "of_which_the_change_from_the_perfect_film_eV": 0.14, "shift_with_the_hole_eV": {"r²SCAN": 0.12, "LAK": 0.04, "HSE06": 0.09}}, {"line": "In 3d of atom 21", "is": "a metal with a share of the trapped electrons", "neighbours": "O at 2.16, 2.20, 2.21 and 2.39 Å; nearest metal Zn at 2.83 Å", "from_the_defect_Å": 1.82, "in_the_perfect_film": "O at 2.09, 2.10, 2.12, 2.14 and 2.19 Å; nearest metal Zn at 2.88 Å", "moved_from_there_Å": 0.33, "s_electrons_gained_in_r²SCAN": 0.16, "initial-state_shift_in_r²SCAN_eV": 0.18, "of_which_the_change_from_the_perfect_film_eV": 0.25, "shift_with_the_hole_eV": {"r²SCAN": -0.76, "LAK": -0.8, "HSE06": -0.89}}], "other_atoms_within_4_Å": {"columns": "the atom (and its neighbours), its distance from the defect in Å, its initial-state shift in r²SCAN, and the change in that from the perfect film, in eV", "rows": ["Zn 31 (4 O and 1 H, was 4 O) 1.87 0.21 -0.16", "In 12 (5 O, was 6 O) 2.42 -0.01 0.32", "Zn 28 (4 O, was 5 O) 2.43 0.27 0.39", "O 139 (In2Zn2) 2.52 0.15 0.26", "O 128 (In2Zn2) 2.53 0.11 -0.06", "O 118 (In2Zn2) 2.84 -0.20 -0.01", "O 89 (In2Zn) 2.90 0.25 -0.14", "O 108 (In2Zn2) 3.04 -0.23 -0.08", "In 0 (5 O) 3.10 0.09 -0.05", "O 103 (In2Zn2) 3.13 0.19 -0.14", "Zn 51 (4 O) 3.14 0.32 0.06", "O 115 (In2Zn2) 3.16 0.43 0.17", "O 78 (In3Zn2) 3.30 0.01 -0.01", "O 73 (In2Zn2, was In2Zn3) 3.31 -0.63 -0.01", "O 121 (In2Zn2) 3.41 0.16 0.02", "O 148 (InZn3) 3.43 -0.35 -0.04", "Zn 37 (4 O) 3.44 -0.08 0.00", "O 90 (Zn4) 3.46 0.24 -0.10", "Zn 42 (4 O) 3.47 0.18 0.10", "O 119 (Zn4) 3.50 0.04 0.12", "Zn 55 (4 O) 3.51 -0.06 0.05", "O 132 (In2Zn2) 3.57 0.14 -0.06", "O 153 (In2Zn2) 3.83 0.10 -0.04", "In 9 (4 O) 3.87 0.44 0.00", "Zn 24 (4 O) 3.94 -0.23 0.07", "In 11 (6 O) 3.95 -0.03 0.01", "In 5 (5 O) 3.96 -0.22 0.00", "O 93 (In4) 4.00 -0.55 -0.20"]}, "initial-state_shifts_in_r²SCAN_of_the_cell's_83_O": {"mean_change_from_the_perfect_film_of_the_17_within_4_Å_eV": -0.04, "greatest_eV": {"here": 0.8, "at_the_same_sites_in_the_perfect_film": 0.69}, "number_over_+0.8_eV": {"here": 0, "at_the_same_sites_in_the_perfect_film": 0}}, "rough_addition_to_the_shifts_beside_the_defect_if_it_were_alone,_with_no_background_or_free_carriers,_as_a_point_charge_in_the_film's_calculated_static_permittivity_eV": -0.19, "mean_seconds_for_one_hole_on_16_vCPUs,_with_the_last_two_starting_from_r²SCAN's_orbitals": {"the start in PBEsol": 236, "r²SCAN": 433, "LAK": 418, "HSE06": 2290}, "run_times": ["r²SCAN ground state, with core levels and field gradients, in VASP, 2 runs (156 atoms): 416 to 520 s each on 16 vCPUs (AMD EPYC, Intel Xeon).", "single points with a core hole in r²SCAN, then LAK, then HSE06, in VASP, 3 runs (156 atoms): 3,132 to 3,863 s each on 16 vCPUs (AMD EPYC).", "LAK ground state, with core levels and field gradients, in VASP (156 atoms): 644 s on 16 vCPUs (AMD EPYC).", "HSE06 ground state, with core levels and field gradients, in VASP (156 atoms): 2,055 s on 16 vCPUs (AMD EPYC)."]}